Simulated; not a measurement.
{"film": "Ni", "face": "Ni(111)", "precursor": "Ni(CH2CHCH2)2", "co_reactants": ["NH3"], "about": "A calculated cycle of thermal atomic layer deposition (ALD), in growth on one face of the film itself, so it says nothing of nucleation on another material. Its values are calculated, and use a measurement only where they say so. The precursor and the process may never have been tried, and volatility wasn't calculated. * marks an adsorbed species, (g) a gas and (s) a solid. Formulas show which atoms are joined, and no multiple bonds.", "caveat": "In rev-vdW-DF2's tests of this slab with Cl, CO and an adatom, a finer k-mesh than the energies' moved an energy of adsorption by up to 0.01 eV (0.8%), a wider cell (where the site was the same) by 0.007 eV (0.4%), and more held layers by 0.01 eV (0.6%), where the percentages are of those energies' mean size. r²SCAN+rVV10 makes the clean slab a stronger magnet than rev-vdW-DF2 does (0.81 μB an atom against 0.65), and can stand apart on it: counted from CH₄ and H₂, it puts a C atom 0.48 eV higher, against at most 0.13 on the pure metals without spin.", "series": ["Thermal ALD on Ni(111) with NH3, in which the metal's precursor changes", "Thermal ALD on Ni(111) from Ni(CH2CHCH2)2, in which the co-reactant changes", "Thermal ALD from Ni(CH2CHCH2)2 and NH3, in which the film or its face changes"], "conditions": "Ni(CH2CHCH2)2 at 10 Pa for 2 s, then NH3 at 100 Pa for 10 s, each followed by 5 s in vacuum.", "method": {"slab": "The slab was cut from the crystal at rev-vdW-DF2's lattice (a = 3.497 Å), and is 6.1 Å thick, with its lowest 50% of atoms held. It's a magnet in rev-vdW-DF2, with up to 0.7 μB on an atom, and the learned potentials that proposed its structures take no spin.", "dft": "Plane-wave PAW DFT in our DFT code. Each adsorbed fragment and each step was calculated alone on a slab about 11 to 14 Å wide. Learned potentials proposed poses and paths, and rev-vdW-DF2 gave the structures and the adsorbates' harmonic vibrations. r²SCAN+rVV10, optB88-vdW and RPBE are single points on those. optB88-vdW is close kin to rev-vdW-DF2, so their agreement shows little. RPBE has no dispersion, and can leave a molecule unbound on those structures, which acts as a false barrier to its landing, so its kinetics means little for bulky precursors.", "network": "The steps were listed by rule: the loss of each ligand, the scissions of small fragments, chosen transfers of H and of ligands, and the ways to volatile products. A step outside that list may be faster. A metal complex or silane that any of our cycles doses is taken only in the pose in which it lands, even where a step makes it on the face. Some have a form that is lower by 0.2 to about 2 eV, so such a step can be far too slow. A larger ligand breaks down only by the one or two routes that a rough search with the learned potential PET-MAD found easiest, and takes H in one order. That choice matters: for one Ru precursor, adding other cycles' carbon fragments cut the growth 7 to 600 times, and the precursor's own deposition thousands of times.", "rates": "Harmonic transition-state theory, on the adsorbates' own modes less a saddle's lowest, with those under 50 cm⁻¹ raised to that, and ideal gases with their full entropy. There's no tunnelling, and equivalent paths count once. Diffusion and a molecule's landing in its adsorbed state are assumed to have no barrier. An atom joins or leaves a solid, with no barrier, as a bare adatom. On a flat face a lone one usually lies well above the solid, so the last ligand may leave more easily at a real step or island. A metal atom can also do so with one of the face's O, as at a kink, and in a further run with one halogen. Either can give etching, which may or may not be real. Where DFT's layers of a compound film's own elements, or of Al or Zn, gather into islands, atoms also pass straight between those and the solids, which can speed etching as well as growth, though a step's values are a lone adatom's. Other atoms first have to leave theirs.", "simulation": "Our own mean-field rate equations, with 15 sites a nm² and nothing fitted to measurements, ran from the clean face for up to 100 cycles. Residues can go on building up for thousands, so even a growth that isn't marked as still changing may later fall, or stop. By-products never return, one with a metal, Si or B but no C or H leaves no faster than its vapour pressure in that functional allows (where it isn't also a reactant, and the calculated solids and 100 Pa of O2 can make it up; RPBE's is often many powers of ten above the others', and can give false etching), and the face keeps its structure. In a cycle, residues stay on top and block the face, and a solid that their chemical potentials favour is only noted. The precursor was also run by itself, on the steps that all its cycles on this face share, and once more with its metal's carbides, nitrides, oxides and phosphides free to grow and one atomic layer of the film within reach. Any carbon of its own can also become graphite, with no barrier, in a third such run, and in no other. In those three its own O, and its N except on a nitride, are crowded as its other fragments are. No other solid has a surface of its own, so the model can miss the growth of an oxide that ends a real window. The cycles ended sooner only where they repeated exactly, or were very slow to integrate. Any others are marked as still changing if their deposit varied by over 5% plus 0.005 atoms a nm² in the last 30, unless they swing. A swing's mean can depend on the time steps. Bare foreign adatoms that are under 1e-20 a site name no solid, unless the face also holds islands of them, or bare carbon chains.", "crowding": "A fragment's binding weakens as in DFT's layers of it, or of one with the same two or more atoms other than H, and steeply beyond the densest, which a small cell can make too sharp for a large ligand. Any other, and NH3, is raised by the layer's spreading pressure times its van der Waals footprint, and if it's volatile by at most its binding. Any attraction in DFT's layers is left out, unless single atoms gather into islands. A gas with a calculated vapour pressure counts as volatile above 1e-4 Pa, a sharp switch that can itself start or stop the growth. Only this cycle's own layers lend their curves, so another cycle on this face may crowd the same fragment differently. A molecule that may lie on top of the layer takes almost no room, so one that evaporates slowly can pile up past a layer. A metal complex's saddle is raised as its reactants are, and any other by the mean of its two sides. There are no hydrogen bonds between unlike species, so NH3 and H2O are hindered too much. In 5678 of our rev-vdW-DF2 calculations of a fragment or a saddle in a layer of another, made after this rule was chosen, the mean rise was 0.52 eV, and 0.80 eV by this rule, whose mean error was 0.50 eV (77% of the rises' mean size). 40% of those layers were of O, CO, Cl or F, and 75% on pure metals. A full layer can jam, since a step's products need their whole size in it, which can give a false lack of growth. Growth can be very sensitive to those sizes: making one residue 7% smaller cut one cycle's a hundredfold, and giving fragments that differ only in H their own sizes, in place of one, moved some onsets by over 200 K, in several functionals alike. The model also assumes that H crowds only H, that bare metal atoms crowd only each other, that a co-reactant's own O, N, halogen, Si, B, Al or Zn species crowd only each other (but for O beside a halide or oxide precursor), and that all the rest crowd each other. In DFT's layers those groups do crowd each other. The assumption stands in for a real layer's defects and for reactions on top of it, so the groups' amounts can add up to more than a real face holds. One further run has a single group. Where a layer was calculated in two cells, and its lone fragment binds more strongly in the wider one than in the narrower, that gain is left out, as is any smaller repulsion."}, "checks_against_measurements": ["This model missed our pass mark against published processes (70% of each outcome right, and temperatures within 50 K, better than guessing their median and 75% in order). So did an earlier version, whose cases guided its changes. It ran at its own doses, on flat faces, and is fitted to no case, but wasn't built blind to any. Growth counted, self-limited or not, at any temperature that the paper tried, unless one foreign solid stayed favoured. The figures are rev-vdW-DF2's. Its new cases are too few for a pass. Of 6 processes that grew the metal, it grew it in 3, but all of those are just old cases with one more dose. In 6 that grew an oxide or a nitride, it grew no metal, but nothing else either. For 7 precursors, its temperatures of decomposition were a mean 219 K from the published ones (42% of the absolute temperature; +162 K with its sign), or 120 K (23%; +40 K) if their carbon can become graphite, against 85 K for guessing their median. Many of the published ones are only upper bounds, and one is disputed. On the old cases, which are no test of the changes, it grew the metal in 19 of the 24 that did (RPBE in 4, and rev-vdW-DF2 in 2 if every adsorbate crowds every other), and wrongly in 3 of the 11 that didn't. It was off by 78 K (16%; +58 K) in 18 lowest reported temperatures of growth, against 47 K for guessing, and by 267 K (50%; +255 K) in 8 of decomposition, or 126 K (24%; +37 K) with graphite, against 86 K. Temperatures outside 50 to 650 °C count as those ends, and without graphite 9 of the 15 precursors didn't decompose below 650 °C. Most of the processes that grew the metal burn the ligands of Ru, Rh or Ir, and none confirms the model's growth from a chloride, or of a silicide or an aluminide.", "The model also missed our pass mark on published processes for Co, Cu, Ni, Pt, W and four nitrides, with no silicide or aluminide among them. They were listed beforehand, but the model was then changed after runs on closely related cycles, and a few weren't calculated. In rev-vdW-DF2 it grew the metal in 13 of 15 that did (7 if every adsorbate crowds every other, and 4 in RPBE), though two of those were only a Cu precursor's own decomposition. The count stayed at 13 until more of nitrogen's steps were added, which made it 14, but that came after these results had been seen, so the gain is no test. It grew the metal in just 2 of 12 more that had been set aside as poorer tests. It grew a conducting nitride in 2 of 10 that did, and only from 450 °C. Of 28 that gave an oxide, another nitride or nothing, it wrongly grew the conductor in 11 (4 with that crowding), and nothing in 14. With O₂ or O₃ as the only co-reactant, all 12 processes of Co, Cu, Ni and W really gave oxides, but it gave the metal in 7. It was off by a mean 122 K (23% of the absolute temperature; +89 K with its sign) in 11 lowest reported temperatures of growth, most of all on the nitrides, against 79 K for guessing their median. In 11 temperatures of decomposition, many only bounds and none on Cu or Ni, it was off by 264 K (51%; +264 K), or 135 K (26%; +84 K) with graphite, against 66 K. Those figures count as 650 °C the 2 that didn't grow below that, and the 7 that didn't decompose (1 with graphite).", "Against the tabulated enthalpies of 26 whole reactions of 12 precursors (halides, carbonyls and RuO₄), for each molecule of precursor, the mean absolute error was 1.57 eV (47% of the mean size) in rev-vdW-DF2, 1.59 (47%) in r²SCAN+rVV10, 1.94 (57%) in optB88-vdW and 1.76 (52%) in RPBE. Every one was too far uphill in every method, so the methods' spread doesn't show this error. VASP repeated three of them in all but RPBE, and was a further 0.05 to 0.36 eV uphill (2% to 13% of the error). In rev-vdW-DF2, 93 differences between them of over 0.3 eV (5.1 on average) were 15% off, and 95% had the right sign. So rev-vdW-DF2 missed our pass mark (0.5 eV and 15%). For 3 that burn two precursors' ligands, the mean absolute error was 5.53 eV (8.9% of the mean size) in rev-vdW-DF2, 4.46 (7.1%) in r²SCAN+rVV10, 5.67 (9.1%) in optB88-vdW and 4.88 (7.8%) in RPBE. So rev-vdW-DF2 missed our pass mark (the same).", "Against 15 barriers of small molecules on Ru, Rh, Ir and NiAl, derived from measurements (three are those of functionals that match molecular beams, one of them RPBE), the mean absolute error was 0.41 eV (46% of the mean size) in rev-vdW-DF2, 0.50 (55%) in r²SCAN+rVV10, 0.35 (39%) in optB88-vdW and 0.16 (18%) in RPBE. On average rev-vdW-DF2 put the 7 from the gas 0.56 eV (77%) too low, the 5 splittings on the surface 0.29 eV (31%) too low and the 3 recombinations 0.28 eV (22%) too high. In rev-vdW-DF2, 29 differences between them of over 0.2 eV (0.87 on average) were 58% off, and 86% had the right sign. So rev-vdW-DF2 missed our pass mark (0.2 eV and 25%, with differences under 50% off and 85% right in sign). RPBE met it. Trends between faces are barely tested. No measured case had a halogen, a precursor or a large ligand, or was on Mo or a silicide.", "Against 9 binding energies of H, O and small molecules on Ru, Rh and Ir, derived from measurements, the mean absolute error was 0.33 eV (29% of the mean size) in rev-vdW-DF2, 0.49 (43%) in r²SCAN+rVV10, 0.33 (29%) in optB88-vdW and 0.29 (25%) in RPBE. In rev-vdW-DF2, all of them were too strong. RPBE's error is mostly that of NH₃ and two alkanes, which it binds too weakly or not at all. In rev-vdW-DF2, 7 differences between them of over 0.2 eV (0.61 on average) were 25% off, and 100% had the right sign. So rev-vdW-DF2 missed our pass mark (0.2 eV and 25%, with differences under 50% off and 85% right in sign). Trends between faces are barely tested. No measured case had a halogen, a precursor or a large ligand, or was on Mo or a compound."], "this_network": {"fragments": 40, "steps": {"with a saddle": 61}, "layers": 12}, "how_steps_are_given": "Each functional's list is the reaction energy and the barrier (electronic, in eV), and log10 of the rate constant per second at 200, 300 and 400 °C. All are for the bare face, and count from reactants that lie apart, so crowding changes them. A rate is the constant times each reactant's coverage, and a landing's is for one site at its dose's pressure. The bonds and the prefactor are rev-vdW-DF2's, and the prefactor goes with the electronic barrier at 300 °C. The lists of fastest steps rank only scissions, chosen transfers and desorption, and not additions or most other reverse steps, which may be faster.", "cycle": {"simulation": "rev-vdW-DF2's at 225 °C", "outcome": "unlimited growth, with solid C favoured", "its last cycle's balance for each Ni atom, to two figures, without traces but with side reactions, which an endless supply of gas can make huge": "Ni(CH2CHCH2)2(g) + 5.1 NH3(g) → Ni(s) + 2.3 C2H2(g) + 1.4 HCN(g) + 9.6 H2(g) + 1.8 N2(g)", "doubt": "For its gases to leave at 225 °C, the model's crowding has to weaken their binding: C2H2's by at least 1.0 eV. On a real face they may stay, or react in another way.", "route": "One closed route along that cycle's net flows, for one unit of Ni. Others run beside it, so its net reaction needn't be the balance. On balance this route takes up no NH3.", "net": {"reaction": "Ni(CH2CHCH2)2(g) → Ni(s) + 3 C2H2(g) + 2 H2(g)", "electronic energy, and free energy at 200, 300 and 400 °C with each gas at 1 bar, in eV": {"rev-vdW-DF2": [6.2, 2.86, 2.29, 1.71], "r²SCAN+rVV10": [6.66, 3.32, 2.75, 2.17], "optB88-vdW": [6.02, 2.68, 2.11, 1.53], "RPBE": [5.85, 2.51, 1.94, 1.36]}, "agreement": "The functionals agree on the sign at 300 °C, where they differ by up to 0.81 eV, or 36% of its mean size.", "by_other_methods": {"about": "Enthalpy at 298 K, partly from measurement. The gases and the solid's free atoms are in each method, in Gaussians, with rev-vdW-DF2's vibrations. The atoms condense by their elements' measured enthalpies of sublimation (CRC Handbook, 2000), and a compound forms from its elements in rev-vdW-DF2. It has no spin–orbit coupling, whose lowering of a heavy atom would put deposition further downhill. No rate or simulation uses it. Against the tabulated enthalpies of 12 reductions of gaseous halides and oxides by H₂, the mean absolute error was 0.46 eV (20% of the mean size) in ωB97M-V, 0.55 (23%) in ωB97M(2) and 0.35 (15%) in CCSD(T). So ωB97M-V missed our pass mark (0.5 eV and 15%). On the 26 reactions by which the slabs' methods were checked, the mean absolute error was 0.72 eV (21% of the mean size) in ωB97M-V, 0.85 (25%) in ωB97M(2) and 0.32 (9.4%) in CCSD(T). On the 3 that burn ligands, the mean absolute error was 1.68 eV (2.7% of the mean size) in ωB97M-V, 1.68 (2.7%) in ωB97M(2) and 0.32 (2.1%) in CCSD(T) (on the 1 that gave a value). No scored case had Rh or Ir. The double hybrid ωB97M(2) can break down on Ni and Co complexes: it gives 4.0 eV for Ni(CO)4 → Ni + 4 CO, over twice CCSD(T)'s 1.9. No scored case had Co.", "enthalpy_at_25_°C_eV": {"CCSD(T)": 5.37, "ωB97M-V": 4.76, "ωB97M(2)": 6.44}}}, "doses": [{"dose": "Ni(CH2CHCH2)2", "sum": "Ni(CH2CHCH2)2(g) → Ni(s) + 3 C2H2(g) + 2 H2(g)", "steps": [{"step": "Ni(CH2CHCH2)2(g) → Ni(CH2CHCH2)2*", "rev-vdW-DF2": [-2.07, 0.0, 3.8, 3.8, 3.8], "r²SCAN+rVV10": [-2.34, 0.0, 3.8, 3.8, 3.8], "optB88-vdW": [-1.94, 0.0, 3.8, 3.8, 3.8], "RPBE": [-0.03, 0.0, -0.3, -0.4, -0.4]}, {"step": "Ni(CH2CHCH2)2* → Ni(CH2CHCH2)(CH2CHCH)* + H*", "rev-vdW-DF2": [-0.48, 0.53, 8.9, 9.7, 10.3], "r²SCAN+rVV10": [-0.52, 0.54, 8.9, 9.7, 10.3], "optB88-vdW": [-0.47, 0.57, 8.6, 9.4, 10.0], "RPBE": [-0.61, 0.6, 8.2, 9.2, 9.8], "bonds_at_the_saddle": "C–H 1.74 Å", "log10_prefactor": 14.4}, {"step": "Ni(CH2CHCH2)(CH2CHCH)* → Ni(CH2CHCH2)* + CH2CHCH*", "rev-vdW-DF2": [0.31, 0.48, 7.5, 8.3, 8.9], "r²SCAN+rVV10": [0.43, 0.43, 8.3, 8.9, 9.4], "optB88-vdW": [0.3, 0.52, 7.1, 7.9, 8.6], "RPBE": [0.16, 0.76, 4.6, 5.9, 6.8], "bonds_at_the_saddle": "Ni–C 3.12 Å", "log10_prefactor": 12.5}, {"step": "Ni(CH2CHCH2)* → Ni* + CH2CHCH2*", "rev-vdW-DF2": [0.11, 0.42, 7.8, 8.5, 9.0], "r²SCAN+rVV10": [-0.05, 0.32, 8.9, 9.4, 9.8], "optB88-vdW": [0.26, 0.46, 7.4, 8.1, 8.7], "RPBE": [0.72, 0.9, 2.7, 4.3, 5.4], "bonds_at_the_saddle": "Ni–C 2.65 Å", "log10_prefactor": 12.2}, {"step": "CH2CHCH2* → CH2CHCH* + H*", "rev-vdW-DF2": [0.0, 0.55, 8.3, 9.1, 9.7], "r²SCAN+rVV10": [0.01, 0.59, 7.9, 8.8, 9.4], "optB88-vdW": [0.04, 0.6, 7.8, 8.7, 9.4], "RPBE": [0.07, 0.62, 7.5, 8.5, 9.2], "bonds_at_the_saddle": "C–H 1.75 Å", "log10_prefactor": 14.0}, {"step": "CH2CHCH* → CHCHCH* + H*", "times": "2", "rev-vdW-DF2": [-0.13, 0.45, 9.5, 10.1, 10.6], "r²SCAN+rVV10": [-0.06, 0.5, 8.9, 9.7, 10.3], "optB88-vdW": [-0.11, 0.49, 9.0, 9.8, 10.3], "RPBE": [-0.05, 0.51, 8.8, 9.6, 10.2], "bonds_at_the_saddle": "C–H 1.70 Å", "log10_prefactor": 14.1}, {"step": "CHCHCH* → C2H2* + CH*", "times": "2", "rev-vdW-DF2": [-0.28, 0.75, 5.2, 6.6, 7.6], "r²SCAN+rVV10": [-0.17, 0.81, 4.7, 6.1, 7.1], "optB88-vdW": [-0.23, 0.83, 4.5, 6.0, 7.0], "RPBE": [-0.25, 0.81, 4.7, 6.1, 7.2], "bonds_at_the_saddle": "C–C 1.98 Å", "log10_prefactor": 13.2}, {"step": "2 CH* → C2H2*", "rev-vdW-DF2": [-0.32, 0.75, 5.0, 6.5, 7.4], "r²SCAN+rVV10": [-0.52, 0.66, 6.0, 7.3, 8.1], "optB88-vdW": [-0.28, 0.78, 4.6, 6.1, 7.2], "RPBE": [-0.31, 0.78, 4.7, 6.2, 7.2], "bonds_at_the_saddle": "C–C 1.90 Å", "log10_prefactor": 13.0}, {"step": "C2H2* → C2H2(g)", "times": "3", "rev-vdW-DF2": [2.83, 2.83, -12.8, -7.6, -4.0], "r²SCAN+rVV10": [2.99, 2.99, -14.6, -9.1, -5.3], "optB88-vdW": [2.65, 2.65, -10.9, -6.1, -2.7], "RPBE": [1.99, 1.99, -3.9, -0.3, 2.2], "log10_prefactor": 17.2}, {"step": "2 H* → H2*, with no saddle by assumption", "times": "2", "note": "Many starts of H2* fell apart as they relaxed on the learned potential PET-MAD, so the simulation lets it split and rejoin with no saddle, beside any path that has one. DFT didn't test that.", "reaction_energy_eV": {"rev-vdW-DF2": 0.82, "r²SCAN+rVV10": 0.85, "optB88-vdW": 0.79, "RPBE": 0.76}}, {"step": "H2* → H2(g)", "times": "2", "rev-vdW-DF2": [0.26, 0.26, 11.8, 12.2, 12.4], "r²SCAN+rVV10": [0.35, 0.35, 10.9, 11.4, 11.7], "optB88-vdW": [0.2, 0.2, 12.5, 12.7, 12.9], "RPBE": [0.0, 0.0, 13.0, 13.1, 13.1], "log10_prefactor": 14.4}, {"step": "Ni* → Ni(s)", "reaction_energy_eV": {"rev-vdW-DF2": -1.17, "r²SCAN+rVV10": -1.26, "optB88-vdW": -1.11, "RPBE": -1.05}}]}]}, "competing_reactions": {"fastest_steps_of_each_reactant_and_ligand": {"Ni(CH2CHCH2)2*": [{"step": "Ni(CH2CHCH2)2* → Ni(CH2CHCH2)* + CH2CHCH2*", "note": "Its top is the highest of several saddles.", "rev-vdW-DF2": [-0.16, 0.36, 9.3, 10.0, 10.5], "r²SCAN+rVV10": [-0.11, 0.38, 9.1, 9.8, 10.3], "optB88-vdW": [-0.21, 0.27, 10.2, 10.7, 11.1], "RPBE": [-0.51, 0.33, 9.6, 10.3, 10.7], "bonds_at_the_saddle": "Ni–C 3.30 Å", "log10_prefactor": 13.1}, {"step": "Ni(CH2CHCH2)2* → Ni(CH2CHCH2)(CH2CHCH)* + H*", "values": "as above"}, {"step": "Ni(CH2CHCH2)2* + H* → Ni(CH2CHCH2)* + CH3CHCH2*", "note": "Its top is the highest of several saddles.", "rev-vdW-DF2": [0.09, 1.1, 1.6, 3.6, 5.1], "r²SCAN+rVV10": [0.2, 1.1, 1.6, 3.7, 5.2], "optB88-vdW": [-0.09, 1.1, 1.6, 3.7, 5.2], "RPBE": [-0.59, 1.1, 1.6, 3.7, 5.2], "bonds_at_the_saddle": "Ni–C 2.07 Å, C–H 1.51 Å", "log10_prefactor": 13.4}, {"step": "Ni(CH2CHCH2)2* → Ni(CH2CHCH2)2(g)", "rev-vdW-DF2": [2.07, 2.07, -4.6, -0.7, 2.0], "r²SCAN+rVV10": [2.34, 2.34, -7.5, -3.1, 0.0], "optB88-vdW": [1.94, 1.94, -3.2, 0.5, 3.0], "RPBE": [0.03, 0.03, 13.0, 13.1, 13.1], "log10_prefactor": 17.6}], "NH3*": [{"step": "NH3* → NH3(g)", "rev-vdW-DF2": [0.98, 0.98, 5.8, 7.3, 8.4], "r²SCAN+rVV10": [1.05, 1.05, 5.0, 6.7, 7.9], "optB88-vdW": [0.99, 0.99, 5.7, 7.3, 8.4], "RPBE": [0.47, 0.47, 11.1, 11.8, 12.2], "log10_prefactor": 15.9}, {"step": "NH3* + N* → NH2* + NH*", "rev-vdW-DF2": [-0.27, 0.93, 3.7, 5.1, 6.2], "r²SCAN+rVV10": [-0.42, 0.9, 4.0, 5.3, 6.3], "optB88-vdW": [-0.25, 0.94, 3.6, 5.1, 6.1], "RPBE": [-0.13, 0.98, 3.1, 4.7, 5.7], "bonds_at_the_saddle": "N–H 1.16 Å, N–H 1.55 Å", "log10_prefactor": 13.3}, {"step": "NH3* + NH* → 2 NH2*", "rev-vdW-DF2": [0.4, 1.18, 1.1, 3.0, 4.4], "r²SCAN+rVV10": [0.25, 1.05, 2.5, 4.2, 5.4], "optB88-vdW": [0.39, 1.19, 1.1, 3.0, 4.4], "RPBE": [0.45, 1.22, 0.8, 2.7, 4.1], "bonds_at_the_saddle": "N–H 1.16 Å, H–N 1.51 Å", "log10_prefactor": 13.4}, {"step": "NH3* → NH2* + H*", "rev-vdW-DF2": [0.02, 1.26, 0.5, 2.5, 4.0], "r²SCAN+rVV10": [-0.06, 1.28, 0.3, 2.4, 3.9], "optB88-vdW": [0.07, 1.32, -0.2, 2.0, 3.5], "RPBE": [0.22, 1.45, -1.5, 0.9, 2.6], "bonds_at_the_saddle": "N–H 1.50 Å", "log10_prefactor": 13.6}], "CH2CHCH2*": [{"step": "CH2CHCH2* → CH2CHCH* + H*", "values": "as above"}]}, "the_precursor_alone": {"about": "One dose and purge of the precursor on the clean face at 400 °C, in rev-vdW-DF2's simulation.", "gases_given_off_less_taken_up_per_nm2": {"C2H2(g)": 24, "H2(g)": 24, "Ni(CH2CHCH2)2(g)": -9.5}, "left_on_each_nm2": {"C2*": 4.7, "C*": 0.093}, "one_of_its_routes": "Ni(CH2CHCH2)2(g) → Ni(s) + 3 C2H2(g) + 2 H2(g)", "steps": [{"step": "Ni(CH2CHCH2)2(g) → Ni(CH2CHCH2)2*", "values": "as above"}, {"step": "Ni(CH2CHCH2)2* → Ni(CH2CHCH2)(CH2CHCH)* + H*", "values": "as above"}, {"step": "Ni(CH2CHCH2)(CH2CHCH)* → Ni(CH2CHCH2)* + CH2CHCH*", "values": "as above"}, {"step": "Ni(CH2CHCH2)* → Ni* + CH2CHCH2*", "values": "as above"}, {"step": "CH2CHCH2* → CH2CHCH* + H*", "values": "as above"}, {"step": "CH2CHCH* → CHCHCH* + H*", "times": "2", "values": "as above"}, {"step": "CHCHCH* → C2H2* + CH*", "times": "2", "values": "as above"}, {"step": "2 CH* → C2H2*", "values": "as above"}, {"step": "C2H2* → C2H2(g)", "times": "3", "values": "as above"}, {"step": "2 H* → H2*, with no saddle by assumption", "times": "2", "values": "as above"}, {"step": "H2* → H2(g)", "times": "2", "values": "as above"}, {"step": "Ni* → Ni(s)", "values": "as above"}]}, "by_thermodynamics": {"about": "Each reactant's most favourable overall reaction by itself or with the film, whatever its rate, among the calculated solids and this network's gases, by rev-vdW-DF2's free energy at 300 °C.", "Ni(CH2CHCH2)2": {"reaction": "Ni(CH2CHCH2)2(g) → Ni(s) + 7/2 C(s) + 5/2 CH4(g)", "electronic energy, and free energy at 200, 300 and 400 °C with each gas at 1 bar, in eV": {"rev-vdW-DF2": [-3.86, -4.63, -4.77, -4.91], "r²SCAN+rVV10": [-4.01, -4.77, -4.92, -5.06], "optB88-vdW": [-3.89, -4.66, -4.8, -4.94], "RPBE": [-3.27, -4.04, -4.18, -4.32]}, "agreement": "The functionals agree on the sign at 300 °C, where they differ by up to 0.74 eV, or 16% of its mean size."}, "NH3": {"reaction": "NH3(g) → 3/2 H2(g) + 1/2 N2(g)", "electronic energy, and free energy at 200, 300 and 400 °C with each gas at 1 bar, in eV": {"rev-vdW-DF2": [0.84, -0.01, -0.12, -0.24], "r²SCAN+rVV10": [0.99, 0.14, 0.03, -0.09], "optB88-vdW": [0.77, -0.08, -0.19, -0.31], "RPBE": [0.8, -0.05, -0.16, -0.28]}, "agreement": "The functionals disagree on the sign at 300 °C, where they differ by up to 0.22 eV, or 176% of its mean size."}}, "decomposition_in_the_gas": {"method": "Single points in Gaussian bases in our DFT code, on PBE0-D3(BJ) structures, for the single steps that a search with the learned potential OrbMol-v2 found likeliest. Saddles have transition-state theory's rates, and bonds that break without one a ceiling, from rejoining at every collision. The rates are for 10 Pa of the vapour in 100 Pa of N2, and are forward ones alone, so less is lost where the products rejoin. Surfaces, chains and routes of several steps aren't counted, and can be far faster. Against 5 measured rates of silanes' and aluminium alkyls' eliminations at high pressure, the rates were off by a mean factor of 18.1 in ωB97M-V, 19.8 in PBE0-D3(BJ) and 86.0 in r²SCAN-D4. As free-energy barriers, in ωB97M-V, 8 differences between them of over 0.2 eV (0.68 on average) were 29% off, and 100% had the right sign. So ωB97M-V missed our pass mark (tenfold, with differences under 50% off and 85% right in sign). No transition metal's rate was checked, nor the slowing at low pressure. These rates aren't in the simulation.", "Ni(CH2CHCH2)2": {"fastest_at_400_°C": "Ni(CH2CHCH2)2 → Ni + CH2CHCH2CH2CHCH2", "doubts": ["Some of these results are doubtful; see the notes after them."], "log10 of a ceiling on the calculated channels' forward rate per second at 200, 300 and 400 °C": {"ωB97M-V": [-9.1, -4.5, -1.2], "PBE0-D3(BJ)": [-11.0, -6.0, -2.5], "r²SCAN-D4": [-18.6, -11.8, -7.0], "ωB97M(2)": [-25.7, -17.7, -12.1], "CCSD(T)": [-18.4, -12.1, -7.7]}, "notes_on_the_results": {"doubts": ["The fastest channel, Ni(CH2CHCH2)2 → Ni + CH2CHCH2CH2CHCH2, needs a change of spin, so its real rate may be lower by many powers of ten.", "ωB97M-V's energy of Ni(CH2CHCH2)2 → Ni + CH2CHCH2CH2CHCH2 is 84 kJ/mol below CCSD(T)'s 334 (both electronic), so the main value is unsure.", "The energy of Ni(CH2CHCH2)2 → Ni + CH2CHCH2CH2CHCH2 by ωB97M(2) lies 66 kJ/mol outside the other functionals' 250 to 357 (all electronic). Either side may be wrong."]}}, "NH3": {"fastest_at_400_°C": "NH3 → NH2 + H", "log10 of a ceiling on the calculated channels' forward rate per second at 200, 300 and 400 °C": {"ωB97M-V": [-38.2, -29.6, -23.6], "PBE0-D3(BJ)": [-36.8, -28.6, -22.7], "r²SCAN-D4": [-36.3, -28.1, -22.3], "ωB97M(2)": [-38.4, -29.8, -23.8], "CCSD(T)": [-37.9, -29.4, -23.5]}}}}, "simulated_growth": {"about": "Simulated every 25 °C. Growth is the metal's atoms a nm² in the last cycle, and counts from 0.15. It's unlimited, as in chemical vapour deposition, if it's over 30 or if a dose of the precursor by itself still deposits over a quarter as much after 200 to 1,900 s of it, on the shared steps, which lack any traps or routes that this cycle's add. That deposit may then still be changing, by tenfold or more. What one reactant deposits otherwise is named at about that share, and etching is a net loss of the metal. Such rates assume an endless supply of gas. Self-limited growth needn't be saturated, since the cycle may clear the residues that stop a reactant by itself. A window is where growth is self-limited, the metal's share of the deposit is within 9 at.% of the film's, the precursor doesn't go on depositing with its residues, and no foreign solid is named. One is named only if it's favoured at the end of every dose (in unlimited growth, of the precursor's), among the elements and the incomplete set of compounds, nearly all binary, that were calculated. The face also has to hold over one atom a nm² of each of its foreign elements, even if only in whole ligands, so a solid may be favoured within a window too. Of several, the one that gains most for each of its atoms is named, though another may be more stable. Wherever growth passed those tests as self-limited, up to five cycles were also run with the precursor's dose 100 times as long, and likewise with that of any co-reactant with Al or Zn. The precursor's part of a deposit is its metal, and that co-reactant's is all the rest. Unless that part was then under 4.5 atoms a nm², or under 7.5 times the usual growth, whole runs followed with the dose 10 and 100 times as long, and one that swings gives its mean. A rise from one length to the next is steep if each usual dose's length adds over 0.15 atoms a nm², and over a quarter of the usual growth. Growth doesn't count as self-limited where that part passes 45 atoms a nm² (80 for the precursor on a metal, with a co-reactant of Si or B, or with one of Al or Zn where the precursor alone deposits under 0.15) with or after a steep rise, even if it then levels off. Where the hundredfold dose gave under 45, but over 13.5 and over 22.5 times the usual growth, a dose 1,000 times as long was run too, which counts only if its own rise is steep. All those runs start from the clean face, which a longer dose can poison sooner, so a rise can be missed. The amounts are given up to 400 °C, and not for the further runs. All four functionals put every checked deposition from a halide, a carbonyl or RuO4 too far uphill, by about half of its enthalpy's mean size, so a lack of growth, or etching, may be false even where they agree.", "doubt": "The precursor's carbon has no sink in the model's main runs, so any that stays shuts the face, and limits the growth by assumption. A lack of deposition by the precursor alone, or a window's upper end, is therefore no sign that it's stable. In the other limit, if its carbon can also become graphite with no barrier, which may be too easy, the precursor alone first goes on depositing at 150 °C in rev-vdW-DF2. Only bare C atoms and chains become graphite, so any other fragments can jam the face, and delay that by over 100 K. Near or below the simulated amounts of N*, DFT's layers rebuild the face or react, so their saturation is unsure, and a real face may go on reacting.", "rev-vdW-DF2": {"outcomes": {"50 to 200 °C": "no growth of Ni, with solid C favoured", "225 to 400 °C": "unlimited growth, with solid C favoured", "425 to 475 °C": "unlimited growth, with solid C favoured; the precursor by itself deposits more if its residues can form Ni3C (which is unstable to its elements at 300 °C, and so stands for an impure film)", "500 to 650 °C": "unlimited growth, with solid C favoured"}, "°C": [100, 150, 200, 250, 300, 350, 400], "Ni in a cycle": [0, 0.019, 0.11, 1.5, 3.5, 6.0, 9.7], "Ni from the precursor alone, with no sink for its carbon": [0, 0.011, 0.11, 0.49, 1.3, 3.2, 7.0], "Ni from the precursor alone, if its residues can form solids, and its carbon graphite, with no barrier": [0, 0.76, 9.8, 160, 1800, 14000, 76000], "C left in broken ligands by its first dose": [10, 11, 9.6, 9.5, 9.5, 9.5, 9.5], "at_200_°C_where_the_cycles_give_no_growth": {"left_on_each_nm2": {"N*": 9.3, "CHC*": 4.1, "C2*": 0.35, "C2H2*": 0.27}, "most_limiting_step": "C2H2* → C2H2(g), in the dose and purge of Ni(CH2CHCH2)2. Its barrier on the bare face is 2.83 eV. Made ten times faster both ways, it raises the growth a few cycles later from 0.11 to 0.41, the most of 18 tried that pile up no residue. Over the last 20 of 200 more cycles the mean growth is 0.41 with that haste, and 0.11 without."}}, "r²SCAN+rVV10": {"outcomes": {"50 to 250 °C": "no growth of Ni, with solid C favoured", "275 °C": "unlimited growth, with solid C favoured", "300 °C": "growth, with solid C favoured; the deposit rises steeply with a longer dose of Ni(CH2CHCH2)2, to several layers", "325 °C": "growth; the deposit rises steeply with a longer dose of Ni(CH2CHCH2)2, to several layers", "350 to 650 °C": "unlimited growth, with solid C favoured"}, "°C": [100, 150, 200, 250, 300, 350, 400], "Ni in a cycle": [0, 0, 0.016, 0.11, 1.5, 3.4, 4.1], "Ni from the precursor alone, with no sink for its carbon": [0, 0, 0.0081, 0.043, 0.26, 1.2, 2.2], "Ni from the precursor alone, if its residues can form solids, and its carbon graphite, with no barrier": [0, 0.62, 8.5, 140, 1700, 13000, 74000], "atoms a nm² in a cycle with longer doses of Ni(CH2CHCH2)2": {"300 °C": {"times as long": [1, 10, 100], "Ni": [1.5, 6.5, 56]}, "325 °C": {"times as long": [1, 10, 100], "Ni": [3.0, 13, 110]}}, "C left in broken ligands by its first dose": [10, 11, 9.7, 9.5, 9.5, 9.5, 9.5], "at_250_°C_where_the_cycles_give_no_growth": {"left_on_each_nm2": {"N*": 8.8, "CHC*": 2.6, "C2*": 2.0, "NH*": 0.33}, "most_limiting_step": "C2H2* → C2H2(g), in the dose and purge of Ni(CH2CHCH2)2. Its barrier on the bare face is 2.99 eV. Made ten times faster both ways, it raises the growth a few cycles later from 0.11 to 0.5, the most of 21 tried that pile up no residue. Over the last 20 of 200 more cycles the mean growth is 0.5 with that haste, and 0.11 without."}}, "optB88-vdW": {"outcomes": {"50 to 175 °C": "no growth of Ni, with solid C favoured", "200 to 650 °C": "unlimited growth, with solid C favoured"}, "°C": [100, 150, 200, 250, 300, 350, 400], "Ni in a cycle": [0.0082, 0.054, 0.22, 3.6, 19, 51, 78], "Ni from the precursor alone, with no sink for its carbon": [0, 0.051, 0.25, 2.0, 14, 46, 75], "Ni from the precursor alone, if its residues can form solids, and its carbon graphite, with no barrier": [0.0069, 0.29, 5.3, 67, 790, 6300, 36000], "C left in broken ligands by its first dose": [13, 11, 9.5, 9.5, 9.5, 9.5, 9.5], "at_175_°C_where_the_cycles_give_no_growth": {"left_on_each_nm2": {"N*": 9.4, "CHC*": 4.2, "C2H2*": 0.29, "C2*": 0.26}, "most_limiting_step": "Ni(CH2CHCH2)2* → Ni(CH2CHCH2)(CH2CHCH)* + H*, in the dose and purge of Ni(CH2CHCH2)2. Its barrier on the bare face is 0.57 eV. Made ten times faster both ways, it raises the growth a few cycles later from 0.092 to 0.38, the most of 16 tried that pile up no residue. Over the last 20 of 200 more cycles the mean growth is 0.38 with that haste, and 0.092 without."}}, "RPBE": {"outcomes": {"50 to 100 °C": "no growth of Ni", "125 to 650 °C": "no growth of Ni, with solid C favoured"}, "°C": [100, 150, 200, 250, 300, 350, 400], "Ni in a cycle": [0, 0, 0, 0, 0.0069, 0.012, 0.02], "Ni from the precursor alone, with no sink for its carbon": [0, 0, 0, 0, 0.0069, 0.012, 0.02], "Ni from the precursor alone, if its residues can form solids, and its carbon graphite, with no barrier": [0, 0, 0.0061, 0.011, 0.019, 0.031, 0.047], "C left in broken ligands by its first dose": [0.0079, 0.019, 0.036, 0.067, 0.11, 0.18, 0.27], "at_400_°C_where_the_cycles_give_no_growth": {"left_on_each_nm2": {"C2*": 2.4, "C*": 0.069}, "most_limiting_step": "Ni(CH2CHCH2)2* → Ni(CH2CHCH2)* + CH2CHCH2*, in the dose and purge of Ni(CH2CHCH2)2. Its barrier on the bare face is 0.33 eV. Made ten times faster both ways, it raises the growth a few cycles later from 0.02 to 0.17, the most of 16 tried that pile up no residue. Over the last 20 of 200 more cycles the mean growth is 0.17 with that haste, and 0.02 without."}}, "rev-vdW-DF2, if every adsorbate crowds every other": {"50 to 175 °C": "no growth of Ni, with solid C favoured", "200 to 650 °C": "unlimited growth, with solid C favoured"}}, "one_simulated_cycle": {"about": "Cycle 5 of rev-vdW-DF2's simulation at 225 °C, on each nm². Only the largest amounts are given.", "doses": [{"dose": "Ni(CH2CHCH2)2", "gases_given_off_less_taken_up": {"C2H2(g)": 0.81, "H2(g)": 0.71, "Ni(CH2CHCH2)2(g)": -0.36, "HCN(g)": 0.19, "N2(g)": 0.073}, "left_after_its_purge": {"N*": 8.9, "CHC*": 3.9, "C2*": 0.7, "C2H2*": 0.15, "NH*": 0.1}}, {"dose": "NH3", "gases_given_off_less_taken_up": {"H2(g)": 2.7, "NH3(g)": -1.8, "N2(g)": 0.58, "HCN(g)": 0.32}, "left_after_its_purge": {"N*": 9.0, "CHC*": 3.6, "C2*": 0.74, "CN*": 0.18, "C2H2*": 0.12, "NH*": 0.087}}]}, "simulated_window_up_to_400_°C": {"rev-vdW-DF2": "none", "r²SCAN+rVV10": "none", "optB88-vdW": "none", "RPBE": "none", "agreement": "No functional has one.", "rev-vdW-DF2, if every adsorbate crowds every other": "none"}}